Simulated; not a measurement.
{"film": "amorphous In–Zn oxide (In:Zn = 2:1)", "defect": "a doubly ionised oxygen vacancy", "series": "Oxygen vacancies in whole cells of amorphous In–Ga–Zn oxides, from film to film", "method": "Plane-wave PAW DFT in our DFT code, at the one k-point (¼, ¼, ¼) and at the film's own fixed lattice. r²SCAN found the structures, with the middle of a smooth cutoff at 330 eV in the searches and then at 540 eV. HSE06, DD-PBE0 and HISS are single points at those structures, at 510 eV. DD-PBE0 has 1/ε∞ = 0.246 of exact exchange, by the film's calculated ε∞, and HISS is a double range-separated hybrid. An even number of electrons was relaxed without spin, and then tested for a lower magnetic state in r²SCAN, but not in the hybrids. \"HSE06, relaxed\" has each structure converged again in HSE06. The search alone was at the k-point (½, ½, ½). A site is named by the metals about its O in the perfect film. A vacancy's site is the O's place that is left over when all O are matched to those by the least movement. The vacancy was relaxed at every O, and again with each near O halfway into it. Further starts came from a learned potential, which relaxed nine hard shakes at every O, and annealed the 16 lowest sites for 16 ps at up to 900 K. The neutral vacancy was relaxed at every O and about the lowest ionised forms, with metals drawn together, but had no anneal of its own, which may raise the level. A neutral form counts only if it keeps its electrons, though one that gives them to the conduction band may lie lower. A minimum or a hop wasn't kept if its atoms that move over 0.5 Å (16 or more, for a neutral form) form a chain across the cell, and so join their own images. A glass can relax for good when it's disturbed. So at low or limiting minima the defect was undone and the film relaxed, and any gain of over 0.05 eV was added back there, and at each minimum that is nearer to that film than to the first. That test can miss a gain, so a low site may still owe some of its depth to one. It can also find a gain that a form hadn't taken, which puts that form too high. A vacancy's O was put back in its own place and in other holes, 24 of them for the lowest sites. A minimum's chain across the cell was counted from the first film. But once the search had ended, up to two refused minima of charge +2 were tested further, if they lay over 0.05 eV under the lowest and had no chain as counted from a film that had relaxed for good. Each was kept if it stayed that low after more tests for a gain, and also after allowing for its change against plain vacancies in a cell four times as large. A gain that those tests found was also added back at any kept minimum that is nearer to its film than to every earlier one. The table's energies are r²SCAN single points at 540 eV on the search's structures. An O's lowest minimum may also be one that the search for hops came upon, and the low sites were searched hardest. The cell's lowest were relaxed again at 540 eV. A linear fit of ours, of the hybrids' energies to interatomic distances, then picked any further minima of charge +2 that a hybrid might put under the lowest, and up to three of those were converged too. One was passed over if it lay in another relaxed film, or if its own or a neighbour's undoing showed a gain in r²SCAN, or by that fit one of over half its depth in a hybrid. No value is the fit's. A formation energy has the Fermi level at the same method's conduction edge, with the atoms at rest, counts O from ½O₂ and H from ½H₂, and has Kumagai and Oba's correction for a charge's images, as the mean over the cell's converged structures at that charge. The level is the Fermi level at which the lowest forms that were found at the two charges tie, wherever they lie in the cell. It's counted from that edge, so one in the gap is negative. Lengths, charges and harmonic wavenumbers are r²SCAN's. In, Ga and Zn count as bonded to O within 2.65, 2.35 and 2.5 Å, and to H within 2.45, 2.2 and 2.25. A bond to O is broken or made if it passes that by 0.15 Å on both sides.", "film's_making": "The film is modelled by 8 cubic, periodic and stoichiometric cells of 168 atoms, with no surface and no hydrogen of their own. A learned potential cooled each from a melt, at 30 K/ps from 1,900 to 700 K, at no pressure. Most compositions were cooled more slowly, but those like this one then tend to crystallise. r²SCAN relaxed the cells to zero pressure, though a cube keeps a shear stress of about 1 GPa, and aged them: it put a vacancy (neutral, and +2) or a proton at each O, or a hydride beside each metal atom, relaxed, undid that and relaxed again, and kept any form that was over 0.04 eV lower with no O–O or metal–metal bond. A wider search can still find lower ones. A sputtered or ALD film isn't made so, and its structure may differ.", "known_errors": "In six cells of different compositions, r²SCAN's search for the ionised vacancy went on with more starts at every O, about 65% more hops and a longer anneal at 1,000 K, which lowered the lowest site in two, by 0.05 and 0.15 eV (2 and 10% of the long-range barrier). None of those cells was of lowered density. A minimum that is nearer to several relaxed films than to the first takes the greatest of their gains, which may be too much. At the search's own sites every method takes r²SCAN's gain, which the lowest has in about a third of the cells. Some of a site's depth in a hybrid may be a gain of the film's that r²SCAN lacks. The remaining tests were of defects at single sites in such films. Forms in five compositions were relaxed again in cells eight times as large, in r²SCAN at the lower cutoff and with no new search. Some bare vacancies then gave their electrons to the band, and fell by 0.4 to 1.5 eV (30% of r²SCAN's gap or more), so the small cell can hold forms that a film wouldn't. They were all three neutral ones whose filled level lay within 0.3 eV of the conduction edge, three of 13 from there to 0.7, and seven of nine at +1 within 0.6, but none of 13 deeper forms. With electrons kept at the defect, 39 levels moved by 0.05 eV (root mean square; 4% of that gap), and 81 formation energies by 0.06, but 20 others, in which more than five atoms move over 0.5 Å, by 0.18 (15%). At the same structures, 16 r²SCAN levels differed in VASP by 0.04 eV, and 40 formation energies by 0.07 (root mean squares; 3 and 5% of the gap). From each method's conduction edge, 29 levels lay on average 0.57 eV higher in r²SCAN than in the RPA with G₀W₀'s edge, and 0.40 higher in HSE06 (19 and 14% of G₀W₀'s gap). DD-PBE0's and HISS's differed from the RPA's by 2 and 5% of it (root mean squares), though their gaps are 17% wider.", "lab_check": "We found no measured thermodynamic level or formation energy of this defect in an amorphous film, so those and their trends with composition are unchecked. In crystalline ZnO, each method makes the vacancy deep, with no stable +1 charge, as is observed. Its filled level's depth there was 32% (1.0 eV) less than its absorption peak's energy in HSE06, which misses our bar of 0.8 eV, and 9 to 11% less in DD-PBE0 and HISS. With no bar set, 53 neutral vacancies' filled levels in amorphous InGaZnO₄ were compared with the mean optical depths of states in two sorts of transistor, which were put down to vacancies only by comparison with DFT. On average HSE06's were 17 and 31% too shallow, DD-PBE0's 36 and 13% too deep, and HISS's within 15%. HSE06's gap of amorphous InGaZnO₄ is 21% under measured ones, and DD-PBE0's and HISS's are 8 to 9% over.", "cell": {"name": "cell 6", "atoms": "In48 Zn24 O96", "side_Å": 13.01, "film's_density_g/cm³": 6.48, "defects_per_cm³": "5e+20"}, "table_in_r²SCAN": {"columns": "the O that was taken out and its metals; after a plain relaxation, the O whose place is vacant, the furthest move of an atom in Å and the energy; and the energy of the lowest minimum that was found with the first O's place vacant. Energies are in eV, over the table's lowest.", "rows": ["72 In3Zn 72 0.8 1.49 0.94", "73 In3 73 1.1 0.33 0.26", "74 In3 74 0.8 0.76 0.76", "75 In3Zn 75 0.8 1.89 1.89", "76 In4 131 2.3 0.59 none", "77 InZn2 77 0.5 1.74 1.72", "78 In2Zn2 78 1.4 1.07 1.07", "79 In4 79 0.3 1.72 1.43", "80 In4 136 2.2 0.28 none", "81 In4 81 1.0 1.38 1.38", "82 In4 82 0.8 1.51 1.51", "83 In3Zn 83 0.7 1.95 1.70", "84 In2Zn 84 1.3 0.44 0.28", "85 In2Zn 85 0.5 0.99 0.99", "86 In3Zn 86 1.4 0.97 0.97", "87 Zn4 87 1.0 0.30 0.09", "88 In2Zn2 88 0.7 0.68 0.62", "89 In3Zn 89 1.3 1.47 1.47", "90 In4 90 1.3 0.38 0.38", "91 In2Zn2 91 0.8 0.42 0.42", "92 In3 73 1.6 0.42 0.71", "93 In3Zn 93 0.5 1.51 1.51", "94 In2Zn 94 1.1 0.99 0.96", "95 In3 95 1.4 1.09 1.09", "96 In2Zn2 96 0.9 0.79 0.73", "97 InZn3 97 0.8 1.05 1.05", "98 In3Zn 98 1.1 1.41 1.41", "99 In4 99 0.8 1.39 1.39", "100 In2Zn2 100 0.5 0.83 0.39", "101 In3Zn 101 1.2 0.55 0.55", "102 InZn3 102 0.9 1.83 1.79", "103 In3Zn 103 1.3 0.26 0.23", "104 In2Zn2 104 0.9 0.48 0.05", "105 In2Zn 105 1.1 0.99 0.99", "106 InZn3 106 0.5 0.45 0.29", "107 In2Zn 136 2.6 0.25 1.52", "108 In3Zn 108 0.5 2.31 2.31", "109 In4 121 2.1 0.21 none", "110 In2Zn2 110 0.5 0.75 0.70", "111 In4 94 1.5 1.07 none", "112 In3 112 1.4 1.35 1.35", "113 InZn3 113 0.6 0.31 0.12", "114 In4 114 0.7 1.13 1.13", "115 In3Zn 115 0.9 1.12 0.50", "116 In3Zn 116 1.4 1.02 1.02", "117 In3Zn 117 1.0 0.67 0.38", "118 In3Zn 134 2.2 0.64 2.10", "119 In3Zn 119 1.2 0.91 0.80", "120 In2Zn2 121 3.1 0.21 none", "121 In2Zn 121 1.2 0.21 0.00", "122 In3Zn 122 0.9 1.05 1.05", "123 In4 123 0.6 1.91 1.91", "124 In2Zn 124 0.9 0.85 0.67", "125 In4 167 2.1 0.48 none", "126 In2Zn2 73 2.8 0.42 0.43", "127 In4 90 2.5 0.38 1.13", "128 In3Zn 128 0.7 0.64 0.40", "129 In2Zn2 129 0.7 0.90 0.48", "130 In2Zn 130 1.2 0.14 0.14", "131 In2Zn2 131 1.4 0.59 0.49", "132 In3Zn 132 0.9 1.77 1.77", "133 In2Zn 73 2.7 0.42 1.55", "134 In3Zn 134 0.7 0.64 0.56", "135 In3Zn 135 1.1 1.42 1.42", "136 In4 136 0.6 0.29 0.24", "137 In4 137 0.3 1.21 0.91", "138 In3 138 1.2 1.45 1.15", "139 In3Zn 139 0.6 0.74 0.48", "140 In3Zn 84 1.7 0.44 0.77", "141 InZn3 141 1.1 0.49 0.45", "142 In3Zn2 142 0.5 1.10 1.02", "143 In3Zn 143 0.7 1.40 1.23", "144 In3Zn 90 1.4 0.38 0.38", "145 In4 145 0.4 1.33 1.33", "146 In3Zn 146 1.2 0.91 0.90", "147 In2Zn2 147 1.4 1.06 0.96", "148 In4 148 1.3 0.96 0.96", "149 In3Zn 149 0.8 1.29 1.29", "150 In3Zn 150 0.5 2.36 2.36", "151 In2Zn2 151 1.0 1.17 1.08", "152 In3Zn 152 0.4 0.81 0.78", "153 In3Zn 153 0.8 1.61 1.61", "154 In3 154 0.8 1.36 0.70", "155 In2Zn2 155 1.1 1.53 1.53", "156 InZn3 156 2.1 0.81 0.61", "157 In3Zn 157 1.4 1.63 1.63", "158 In3 158 0.9 0.55 0.12", "159 In3Zn 159 0.7 1.95 1.80", "160 In3Zn 160 1.1 0.92 0.92", "161 In3Zn 161 0.5 1.42 1.42", "162 In4 104 2.4 0.48 none", "163 In3 163 1.0 0.71 0.71", "164 In2Zn 164 0.7 0.90 0.90", "165 In3Zn 165 0.6 1.20 1.19", "166 In4 166 0.8 1.01 0.90", "167 In3Zn 167 0.7 0.48 0.48"], "after_a_plain_relaxation": {"mean_eV": 0.96, "standard_deviation_eV": 0.52, "mean_by_metals_eV": {"In2Zn": "0.62 at 10 sites", "In2Zn2": "0.78 at 14 sites", "InZn3": "0.82 at 6 sites", "In3": "0.89 at 9 sites", "In4": "0.93 at 19 sites", "In3Zn": "1.18 at 35 sites"}}}, "cell's_gap_eV": {"r²SCAN": 0.78, "HSE06": 1.84, "DD-PBE0": 2.48, "HISS": 2.74, "HSE06, relaxed": 1.9}, "lowest_at_charge_+2": [{"site": "O 121 (In2Zn)", "its_metals_in_the_perfect_film_(and_how_many_O_each_has)": "In at 2.02 Å (5 O), In at 2.03 Å (5 O), Zn at 2.34 Å (5 O)", "film's_change": {"furthest_move": "O by 1.32 Å", "move_over_0.5_Å": "11 O and 3 Zn", "bonds_broken": "5 In–O and 5 Zn–O", "bonds_made": "5 In–O and 4 Zn–O"}, "atoms_within_3.5_Å_xyz": "In 0.81 -1.27 -0.95; O -0.26 0.47 -1.82; In 0.78 1.61 1.09; O 2.16 0.11 -0.02; O -0.33 0.19 2.28; O -2.25 -0.98 -0.11; Zn -1.43 -1.26 1.70; Zn -1.04 2.28 -1.31; Zn -2.02 -0.34 -2.00; O 0.54 3.07 -0.42; O -0.49 -2.74 -1.59; O 1.71 -1.64 2.54; Zn -3.43 0.65 -0.06", "formation_energy_eV": {"r²SCAN": 1.5, "HSE06": 1.58, "DD-PBE0": 2.16, "HISS": 2.66, "HSE06, relaxed": 1.64}}, {"site": "O 121 (In2Zn)", "its_metals_in_the_perfect_film_(and_how_many_O_each_has)": "In at 2.02 Å (5 O), In at 2.03 Å (5 O), Zn at 2.34 Å (5 O)", "film's_change": {"furthest_move": "O by 1.32 Å", "move_over_0.5_Å": "9 O and 3 Zn", "bonds_broken": "5 In–O and 4 Zn–O", "bonds_made": "4 In–O and 3 Zn–O"}, "atoms_within_3.5_Å_xyz": "In 0.80 -1.27 -0.97; O -0.27 0.46 -1.85; In 0.80 1.62 1.10; O 2.16 0.11 -0.05; O -0.32 0.18 2.27; O -2.24 -0.98 -0.11; Zn -1.43 -1.27 1.70; Zn -1.03 2.27 -1.30; Zn -2.02 -0.35 -2.00; O 0.56 3.06 -0.43; O -0.49 -2.76 -1.61; O 1.72 -1.66 2.50; Zn -3.42 0.65 -0.05", "formation_energy_eV": {"r²SCAN": 1.5, "HSE06": 1.58, "DD-PBE0": 2.17, "HISS": 2.66, "HSE06, relaxed": 1.64}}, {"site": "O 158 (In3)", "its_metals_in_the_perfect_film_(and_how_many_O_each_has)": "In at 2.09 Å (6 O), In at 2.09 Å (5 O), In at 2.12 Å (5 O)", "film's_change": {"furthest_move": "Zn by 1.15 Å", "move_over_0.5_Å": "4 Zn, 7 O and 2 In", "bonds_broken": "6 In–O and 5 Zn–O", "bonds_made": "2 In–O and 3 Zn–O"}, "atoms_within_3.5_Å_xyz": "O -1.26 -0.55 1.21; In 0.52 0.46 1.97; O 2.14 -0.14 0.86; In -2.05 -1.32 -0.59; In 2.64 0.12 -1.11; O -0.85 2.11 1.84; O -0.62 -2.50 -1.58; Zn -0.25 -0.69 -2.94; O 1.27 0.62 -2.72; O -2.02 -0.02 -2.31; Zn 1.08 -3.00 -0.69; In -2.66 0.92 1.89; O 0.76 -3.09 1.22; O 2.44 -1.92 -1.57; O -0.70 3.12 -1.40", "formation_energy_eV": {"r²SCAN": 1.61, "HSE06": 1.58, "DD-PBE0": 2.17, "HISS": 2.5, "HSE06, relaxed": 1.62}}], "lowest_at_charge_0,_from_244_starts": [{"site": "O 121 (In2Zn)", "trapped_electrons": {"of_the_highest_filled_level": "In with 4 O has 18% (and gains 0.55 e), In with 4 O has 16% (and gains 0.48 e)", "closest_of_those_metals": "In–In at 3.14 Å, against 3.71 in the perfect film"}, "film's_change": {"furthest_move": "In by 0.33 Å"}, "atoms_within_3.5_Å_xyz": "In 1.01 -1.17 -0.73; In 0.56 1.36 1.07; O -2.28 -0.95 -0.09; O -0.52 0.08 2.55; Zn -1.62 -0.69 -1.93; Zn -1.50 -1.32 1.72; O -0.64 0.82 -2.48; Zn -1.15 2.39 -1.34; O -0.55 -2.46 -1.62; O 0.45 3.04 -0.42; O 3.10 -0.61 -0.20; O 1.75 -1.61 2.48", "formation_energy_eV": {"r²SCAN": 2.45, "HSE06": 2.29, "DD-PBE0": 2.3, "HISS": 2.77, "HSE06, relaxed": 2.28}, "notes": ["Here, in r²SCAN, the highest filled level lies over the conduction edge or within 0.3 eV of it, so in a larger cell the band may take its electrons."]}, {"site": "O 133 (In2Zn)", "trapped_electrons": {"of_the_highest_filled_level": "Zn with 2 O has 20% (and gains 0.53 e), In with 5 O has 16% (and gains 0.56 e)", "closest_of_those_metals": "Zn–In at 2.62 Å, against 3.15 in the perfect film"}, "film's_change": {"furthest_move": "Zn by 1.11 Å", "move_over_0.5_Å": "1 Zn", "bonds_broken": "2 Zn–O", "bonds_made": "1 Zn–O"}, "atoms_within_3.5_Å_xyz": "Zn 0.91 0.37 -1.02; In 0.59 0.94 1.52; In -2.25 -0.12 -0.98; O -1.85 1.91 -0.66; O 1.22 -1.01 -2.30; O 0.75 -1.13 2.58; O -1.67 -2.14 -1.34; O 0.64 1.69 -2.57; O -1.89 1.31 2.15", "formation_energy_eV": {"r²SCAN": 2.89, "HSE06": 2.62, "DD-PBE0": 2.63, "HISS": 2.93, "HSE06, relaxed": 2.6}}, {"site": "O 158 (In3)", "trapped_electrons": {"of_the_highest_filled_level": "In with 4 O has 17% (and gains 0.54 e), In with 4 O has 17% (and gains 0.54 e)", "closest_of_those_metals": "In–In at 2.78 Å, against 3.27 in the perfect film"}, "film's_change": {"furthest_move": "O by 0.91 Å", "move_over_0.5_Å": "3 O and 1 Zn", "bonds_broken": "1 In–O and 1 Zn–O", "bonds_made": "1 In–O and 2 Zn–O"}, "atoms_within_3.5_Å_xyz": "In 0.58 0.41 1.74; In 1.74 0.43 -0.79; O -1.37 -0.79 1.38; In -2.13 -1.27 -0.55; O -0.60 -2.35 -1.57; O -0.95 2.07 1.80; Zn 1.14 -2.75 -0.67; O 0.99 0.72 -2.81; Zn -0.35 -0.73 -2.99; O -2.13 -0.01 -2.29; O 2.44 -1.46 -1.54; O 3.14 -0.20 0.81; O 0.84 -3.01 1.20; In -2.71 0.85 1.92; Zn -1.59 3.11 0.22", "formation_energy_eV": {"r²SCAN": 2.97, "HSE06": 2.7, "DD-PBE0": 2.71, "HISS": 3.11, "HSE06, relaxed": 2.66}}], "level_(+2/0)_from_the_conduction_edge_eV": {"r²SCAN": 0.48, "HSE06": 0.36, "DD-PBE0": 0.07, "HISS": 0.13, "HSE06, relaxed": 0.33}, "methods_agree_on_its_sign": true, "notes": ["The defect was undone at 58 minima of charge +2, and the film gained under 0.05 eV at each."], "run_times": ["rough r²SCAN relaxations of a search, in our DFT code, 120 runs (167 to 168 atoms): 49 to 1,880 s each on 4 vCPUs (AMD EPYC, Intel Xeon).", "relaxations with a learned potential, and not DFT, 2 runs (167 atoms): 75 to 76 s each on one shared H100.", "anneals by molecular dynamics, and relaxations with a learned potential, and not DFT, 2 runs (167 atoms): 389 to 402 s each on one shared H100.", "r²SCAN single points at the search's sites, with the search for lower states, in our DFT code, 6 runs (167 atoms): 63 to 199 s each on one H100.", "r²SCAN relaxation and single point, in our DFT code, 12 runs (167 to 168 atoms): 157 to 479 s each on 8 vCPUs (AMD EPYC, Intel Xeon).", "single points in HSE06, DD-PBE0, HISS, with the search for lower states, in our DFT code, 17 runs (167 atoms): 39 to 120 s each on one H100.", "HSE06 relaxation and single point, in our DFT code, 11 runs (167 atoms): 22 to 56 s each on one H100.", "single points in HSE06, DD-PBE0, HISS, with the search for lower states, in our DFT code (168 atoms): 42 s on one H200.", "HSE06 relaxation and single point, in our DFT code (168 atoms): 20 s on one H200.", "single points in r²SCAN, HSE06, DD-PBE0, HISS, with the search for lower states, in our DFT code (168 atoms): 130 s on one H200.", "single points in HSE06, with the search for lower states, in our DFT code (168 atoms): 42 s on one H100.", "the whole cell's rough r²SCAN force constants, by finite differences, in our DFT code, 13 runs (167 atoms): 136 to 285 s each on one H100.", "r²SCAN saddle search and single point, in our DFT code, 6 runs (167 atoms): 209 to 807 s each on 8 vCPUs (AMD EPYC, Intel Xeon).", "HSE06 saddle search and single point, in our DFT code, 6 runs (167 atoms): 33 to 39 s each on one H100.", "the molecule O₂ in each method, in our DFT code (2 atoms): 246 s on 8 vCPUs (AMD EPYC)."]}